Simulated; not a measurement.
{"formula": "BaFe3(PO4)3", "space_group": "Imma", "property": "phonon spectrum", "method": {"name": "harmonic phonons by finite displacements in r²SCAN+U", "program": "The DFT code for the forces and phonopy 4.13 for the interpolation, with our own scripts for the force constants and sums", "known_error": "In our tests of r²SCAN on magnetic insulators, mostly with a U, the highest optical frequency at Γ, without any longitudinal shift, was typically 1% from the measured one and at worst 35% (17 crystals), and the entropy, which lacks the spins' part, up to 22% too low (4)."}, "notes": ["The force constants are from frozen waves at 5 distinct wavevectors, on a superlattice that is at least 13 Å across.", "The LO–TO splitting is from Born charges and ε∞ found by perturbation theory with PBEsol+U, on the crystal as relaxed in PBEsol+U, with a U of 3.5 eV on Fe, so the longitudinal modes and the highest frequency are less sure than the rest.", "The optical frequencies at Γ are without the shift of the longitudinal modes.", "The sums over the modes are given whether or not the crystal survives to each temperature, and leave out anharmonicity, thermal expansion and the spins' part.", "The forces are those of its calculated ferrimagnetic order at 0 K.", "An instability between the calculated wavevectors could be missed, as could a weak one to a uniform strain.", "The Debye temperature is that of a Debye spectrum with the same mean frequency, and can lie far from the usual one, which rests on the sound waves.", "The dispersion's lines are in the reciprocal axes of the conventional cell, and run from Γ up to the wave that doubles the primitive cell. A point with * is interpolated, which is least sure for the lowest branches, and can make a real mode imaginary. At ζ = 0 the longitudinal modes have their shift for that direction. Only the lowest and the highest modes are listed, and … stands for the rest.", "Wavevectors q are in the reciprocal axes of the conventional cell. After ≡ comes the shortest equivalent one.", "The remaining notes are on the crystal's structure and ground state.", "In our tests on oxides, the gap in r²SCAN with a U missed measured ones by 0.5 eV on average, and was about as often too wide as too narrow.", "r²SCAN+U can choose the wrong magnetic order, or give one to a crystal that really has none."], "caution": "The crystal's structure or ground state is in some doubt; see the notes after the results.", "values": {"has_imaginary_modes": false, "highest_frequency_cm-1": 1163, "optical_frequencies_at_gamma_cm-1": [62, 85, 85, 86, 86, 87, 106, 112, 125, 127, 137, 143, 143, 146, 155, 164, 167, 168, 175, 181, 183, 188, 195, 198, 212, 214, 219, 223, 226, 229, 231, 235, 238, 239, 241, 243, 244, 245, 256, 258, 265, 266, 268, 270, 275, 285, 287, 288, 288, 289, 292, 310, 317, 323, 366, 373, 382, 386, 398, 412, 430, 446, 448, 453, 456, 472, 479, 483, 483, 518, 522, 533, 538, 553, 554, 561, 572, 572, 572, 585, 590, 593, 593, 604, 614, 622, 632, 878, 888, 897, 919, 921, 923, 941, 955, 955, 963, 991, 998, 1014, 1014, 1017, 1033, 1047, 1073, 1076, 1085, 1088, 1092, 1096, 1098], "highest_longitudinal_frequency_at_gamma_cm-1": 1159, "frequencies_at_zone_boundary_cm-1": {"q = (1/2, 1/2, 0)": [58, 58, 61, 61, 78, 78, 94, 94, 101, 101, 119, 119, 138, 138, 142, 142, 155, 155, 167, 167, 173, 173, 181, 181, 189, 189, 199, 199, 210, 210, 222, 222, 223, 223, 233, 233, 243, 243, 249, 249, 250, 250, 257, 257, 266, 266, 278, 278, 287, 287, 288, 288, 306, 306, 311, 311, 348, 348, 390, 390, 396, 396, 423, 423, 450, 450, 455, 455, 475, 475, 484, 484, 520, 520, 540, 540, 556, 556, 564, 564, 572, 572, 591, 591, 593, 593, 610, 610, 629, 629, 887, 887, 916, 916, 927, 927, 952, 952, 958, 958, 1001, 1001, 1014, 1014, 1029, 1029, 1078, 1078, 1082, 1082, 1087, 1087, 1105, 1105], "q = (0, 0, 1) ≡ (0, 1, 0)": [60, 63, 71, 74, 80, 84, 84, 98, 99, 107, 110, 117, 124, 126, 143, 149, 155, 156, 172, 173, 177, 180, 183, 185, 192, 193, 197, 201, 210, 211, 214, 219, 220, 222, 222, 232, 234, 236, 239, 243, 251, 256, 260, 262, 266, 270, 271, 278, 278, 280, 286, 292, 299, 314, 327, 332, 341, 368, 373, 381, 382, 405, 416, 428, 450, 452, 452, 458, 466, 471, 484, 494, 518, 519, 534, 547, 556, 556, 561, 566, 570, 577, 588, 591, 594, 595, 596, 628, 632, 632, 878, 888, 897, 916, 926, 933, 941, 954, 961, 976, 991, 1002, 1020, 1021, 1035, 1036, 1057, 1068, 1076, 1084, 1086, 1104, 1109, 1110], "q = (0, 1/2, 1/2)": [62, 67, 70, 80, 103, 109, 114, 123, 124, 129, 135, 138, 141, 150, 150, 155, 158, 161, 165, 165, 166, 168, 172, 172, 179, 186, 187, 205, 205, 206, 218, 222, 227, 228, 229, 233, 234, 240, 242, 243, 243, 250, 263, 263, 264, 270, 272, 279, 280, 283, 287, 294, 294, 299, 318, 320, 357, 360, 379, 384, 405, 406, 421, 426, 431, 437, 451, 461, 463, 466, 474, 478, 532, 538, 548, 550, 550, 555, 556, 557, 564, 567, 586, 593, 610, 612, 613, 617, 618, 629, 883, 883, 916, 918, 922, 923, 948, 950, 955, 961, 991, 1012, 1017, 1023, 1023, 1024, 1033, 1049, 1070, 1081, 1095, 1112, 1134, 1162], "q = (1/2, 0, 1/2)": [63, 63, 78, 82, 89, 98, 117, 121, 123, 133, 133, 145, 148, 150, 154, 154, 158, 158, 167, 168, 169, 171, 175, 177, 182, 182, 190, 195, 202, 206, 216, 219, 220, 228, 229, 230, 234, 238, 243, 243, 250, 255, 260, 261, 263, 264, 276, 278, 282, 282, 292, 295, 304, 304, 311, 328, 357, 358, 372, 374, 411, 415, 415, 418, 431, 436, 454, 460, 465, 465, 473, 477, 533, 537, 545, 549, 552, 554, 554, 561, 564, 567, 588, 588, 606, 611, 612, 618, 623, 629, 893, 893, 904, 914, 923, 929, 943, 950, 957, 957, 1001, 1005, 1018, 1020, 1022, 1036, 1038, 1040, 1062, 1077, 1097, 1114, 1148, 1148]}, "dispersion_cm-1": {"(ζ, 0, 0)": {"ζ = 0": [0, 0, 0, 62, 85, 86, 86, 87, 88, 106, 112, 125, 128, 137, 143, 143, 146, 155, "…", 1085, 1088, 1092, 1098, 1102], "ζ = 1/2*": [50, 51, 67, 75, 78, 80, 86, 88, 104, 105, 113, 125, 132, 132, 136, "…", 1084, 1086, 1100, 1102, 1107], "ζ = 1": [60, 63, 71, 74, 80, 84, 85, 98, 99, 107, 110, 117, 124, 126, 143, "…", 1084, 1086, 1104, 1109, 1110]}, "(0, ζ, 0)": {"ζ = 0": [0, 0, 0, 62, 85, 85, 86, 87, 92, 106, 112, 125, 127, 137, 143, 143, 146, "…", 1088, 1092, 1096, 1098, 1111], "ζ = 1/2*": [37, 42, 62, 69, 79, 85, 90, 92, 95, 102, 119, 119, 119, 128, 136, 150, "…", 1081, 1089, 1093, 1106, 1112], "ζ = 1": [60, 63, 71, 74, 80, 84, 85, 98, 99, 107, 110, 117, 124, 126, 143, "…", 1084, 1086, 1104, 1109, 1110]}, "(0, 0, ζ)": {"ζ = 0": [0, 0, 0, 62, 85, 85, 86, 86, 87, 106, 113, 125, 127, 137, 143, 143, 146, 155, "…", 1085, 1088, 1092, 1096, 1159], "ζ = 1/2*": [58, 68, 69, 80, 97, 116, 118, 119, 126, 128, 131, 132, 143, 147, 154, "…", 1078, 1095, 1117, 1134, 1162], "ζ = 1": [60, 63, 71, 74, 80, 84, 85, 98, 99, 107, 110, 117, 124, 126, 143, "…", 1084, 1086, 1104, 1109, 1110]}}, "density_of_states": {"bin_width_cm-1": 100, "percent_of_modes": [6, 18, 22, 7, 10, 11, 5, 0, 2, 8, 9, 2]}, "mean_frequency_cm-1": 459, "mean_frequency_by_element_cm-1": {"Ba": 103, "Fe": 215, "P": 636, "O": 505}, "debye_temperature_of_the_mean_frequency_K": 880, "widest_gap_cm-1": 246, "branch_groups": [{"branches": 72, "range_cm-1": [0, 494], "kinetic_energy_percent": {"O": 58, "Fe": 24}}, {"branches": 10, "range_cm-1": [518, 577], "kinetic_energy_percent": {"O": 76, "P": 23}}, {"branches": 8, "range_cm-1": [585, 632], "kinetic_energy_percent": {"O": 77, "P": 21}}, {"branches": 10, "range_cm-1": [878, 976], "kinetic_energy_percent": {"O": 80, "P": 19}}, {"branches": 14, "range_cm-1": [991, 1163], "kinetic_energy_percent": {"O": 60, "P": 40}}], "zero_point_energy_meV_per_atom": 85.3, "vibrational_free_energy_meV_per_atom": {"50 K": 85, "100 K": 84, "200 K": 76, "298 K": 61, "600 K": -15, "1000 K": -170}, "vibrational_entropy_J_per_K_mol_atoms": {"50 K": 1.0, "100 K": 4.2, "200 K": 11.2, "298 K": 17.2, "600 K": 30.9, "1000 K": 42.6}, "isochoric_heat_capacity_J_per_K_mol_atoms": {"50 K": 2.4, "100 K": 7.0, "200 K": 13.3, "298 K": 16.9, "600 K": 21.9, "1000 K": 23.7}, "isochoric_specific_heat_at_298_K_J_per_g_K": 0.545, "mean_on_site_force_constant_N_per_m": {"Ba": 111, "Fe": 187, "P": 977, "O": 327}, "rms_displacement_along_one_axis_at_298_K_Å": {"Ba": 0.09, "Fe": 0.076, "P": 0.065, "O": 0.085}, "rms_displacement_along_one_axis_at_0_K_Å": {"Ba": 0.038, "Fe": 0.042, "P": 0.039, "O": 0.056}, "rms_displacement_by_axis_at_298_K_Å": {"Ba": {"a": 0.088, "b": 0.109, "c": 0.069}, "Fe": {"a": 0.072, "b": 0.072, "c": 0.082}, "P": {"a": 0.066, "b": 0.065, "c": 0.064}, "O": {"a": 0.087, "b": 0.085, "c": 0.084}}}, "structure": {"cell": {"a": 10.582, "b": 13.516, "c": 6.641}, "sites": [["Ba", "4e", 0, 0.25, 0.3913], ["Fe", "4a", 0, 0, 0], ["Fe", "8g", 0.25, 0.6319, 0.25], ["P", "4e", 0, 0.25, 0.8964], ["P", "8g", 0.25, 0.0716, 0.25], ["O", "8h", 0, 0.1563, 0.0269], ["O", "8i", 0.1174, 0.25, 0.7578], ["O", "16j", 0.1378, 0.0014, 0.7942], ["O", "16j", 0.2164, 0.1339, 0.4336]], "relaxed_in": "r²SCAN+U (U = 2.5 eV on Fe)", "starting_structure": "a calculated one from the Materials Project"}, "ground_state": {"method": "r²SCAN+U", "program": "dft", "energy_above_hull_meV_per_atom": 0, "magnetic_order": "ferrimagnetic", "kind_of_order_is_decided_in_this_method": false}, "notes_on_the_results": {"notes": ["The zone's boundary is listed only where a wave doubles the cell. The softest mode there has 55% of its kinetic energy on Ba, 19% on O and 18% on Fe. Ba moves furthest.", "The remaining notes are on the crystal's structure and ground state.", "The magnetic order is undecided, since the lowest states are too close to rank with confidence.", "The gap depends on the order: in r²SCAN+U and on the same k-points, another state, with opposed spins and no net moment, has a gap that is 0.17 eV wider."]}, "run_times": {"this_property": ["r²SCAN+U single point, 146 runs (spin-polarised): from 2.9 min (38 atoms, 128 k-points) to 12 min (76 atoms, 64 k-points) on 16 vCPUs (AMD EPYC), summing to 14 h.", "PBEsol+U single point, 2 runs (38 atoms, 24 k-points, spin-polarised): 35 s each on 4 vCPUs (AMD EPYC).", "PBEsol+U single point, 2 runs (38 atoms, spin-polarised): 33 s (128 k-points) and 33 s (96 k-points) on 16 vCPUs (AMD EPYC).", "PBEsol+U search for the lowest filling of the orbitals (38 atoms, 16 k-points, spin-polarised, light settings): 2.4 min on 4 vCPUs (AMD EPYC).", "PBEsol+U relaxation (38 atoms, 45 k-points, spin-polarised, 5 steps): 28 s on 16 vCPUs (AMD EPYC).", "PBEsol+U single point with band energies, 2 runs (38 atoms, 96 k-points, spin-polarised): 40 s (bands at 23 k-points) and 61 s (bands at 55 k-points) on 16 vCPUs (AMD EPYC).", "PBEsol+U DFPT permittivity and Born charges with their ground state (38 atoms, 45 k-points, 96-point k-mesh for the field's response in a reduced basis, spin-polarised): 14 min on 16 vCPUs (AMD EPYC).", "phonopy, phonon spectrum and thermal properties from given force constants (38 atoms): 13 s on 4 vCPUs (AMD EPYC).", "phonopy, phonon density of states from given force constants (38 atoms): 5 s on 4 vCPUs (AMD EPYC).", "phonopy, phonon dispersion from given force constants (38 atoms): 3 s on 4 vCPUs (AMD EPYC).", "Together these used 234 vCPU-hours."]}}